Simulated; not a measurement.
{"formula": "GaS", "space_group": "P6_3/mmc", "property": "point defect", "of": {"defect": "Cl on S's site"}, "method": {"name": "r²SCAN+rVV10 supercell at one k-point, searched from several starting structures in PBEsol, corrected for its size, and set against HSE06's band edges", "program": "VASP 6.6.1, with our DFT code for the band edges and the permittivity, and pydefect 0.10.1 for the correction", "known_error": "Twenty donors' levels were 0.15 eV from measured ones on average, but the seven deeper than 0.1 eV were 0.4 off and the worst 1.4; formation energies were 0.5 eV off for Schottky and Frenkel pairs, nearly all in halides, and a like calculation of neutral oxygen vacancies was 0.8 eV off."}, "notes": ["Charges from +1 to −1 were calculated, in a supercell of 56 atoms whose images lie 9.5 Å apart. There, at one mean-value k-point, away from Γ, VASP relaxed eight defect structures with PBEsol, and then, with r²SCAN+rVV10, the best at each charge that the defect held. A relaxation stops, often at its first step in the second functional, once it is predicted to gain under 4 meV more in the first or 8 meV in the second, and that gain is counted. One that runs out of steps may have up to 50 meV left. The size correction (after Kumagai and Oba) uses a static permittivity of 5.4 to 9.5 by axis.", "The remaining notes are on the crystal's structure and ground state.", "The gap in r²SCAN+rVV10 is typically 20 to 30% too narrow, by our tests."], "caution": "Some of these results are doubtful; see the notes after them.", "values": {"host_band_gap_eV": 2.4, "stable_charges": [1, 0, -1], "transition_levels": [{"charges": "+1/0", "above_valence_band_eV": 1.57, "below_conduction_band_eV": 0.83}, {"charges": "0/-1", "above_valence_band_eV": 1.7, "below_conduction_band_eV": 0.7}], "formation_energy_with_fermi_level_at_valence_band_top_eV": {"+1": -0.06, "0": 1.51, "-1": 3.21}, "formation_energy_with_fermi_level_in_mid_gap_eV": 1.14, "growth_for_these_energies": {"favours_the_defect": "most", "chemical_potentials_from_elements_at_0_K_eV": {"Cl": -1.89, "S": -1.55}, "in_equilibrium_with": ["elemental Ga", "solid GaCl₂ (structure by analogy)"]}, "unpaired_electrons": {"+1": 0, "0": 1, "-1": 0}, "capture_of_a_carrier": {"charge_before": 0, "captures": "hole", "zero_phonon_line_eV": 1.57, "relaxation_energy_eV": 0.61, "mean_phonon_energy_meV": 21, "huang_rhys_factor": 29.0, "classical_barrier_to_nonradiative_capture_eV": 0.38, "emission_peak_if_radiative_eV": 0.96, "emission_width_at_300_K_eV": 0.43}}, "structure": {"cell": {"a": 3.581, "c": 15.507}, "sites": [["Ga", "4e", 0, 0, 0.1714], ["S", "4f", "1/3", "2/3", 0.1024]], "relaxed_in": "r²SCAN+rVV10", "starting_structure": "a calculated one from the Materials Project"}, "ground_state": {"method": "r²SCAN+rVV10", "program": "our DFT code", "energy_above_hull_meV_per_atom": 0, "magnetic_order": "none"}, "notes_on_the_results": {"notes": ["Aligned by the mean electrostatic potential, HSE06's valence-band top lies 0.28 eV below r²SCAN+rVV10's, and its conduction-band bottom 0.21 eV above r²SCAN+rVV10's, whose gap is 1.91 eV with the supercell's settings. Unless it is said below, a deep level stays put while those edges move, so its depth changes by that edge's shift.", "At a charge of +1, it has 3 Ga at 2.48 Å, where S had 3 Ga at 2.33 Å. At a charge of 0, with one unpaired electron and 32% of the atoms' spin on one Ga, it has 2 Ga at 2.39 Å, where S had 3 Ga at 2.33 Å, and one Ga atom has moved 0.8 Å away from the defect's site. At a charge of −1, it has 1 Ga at 2.28 Å, where S had 3 Ga at 2.33 Å, and lies 0.9 Å off the site.", "At a charge of 0 the defect can capture a hole from the valence-band top, which frees 1.57 eV. The atoms then move, by 5.1 amu^½ Å in mass-weighted distance, and give 0.61 eV to phonons, so the emission peaks at 0.96 eV. Of that relaxation, 0.07 eV is the correction for the cell's size, mostly for the ions' polarisation beyond it. The motion and its forces are only those within the cell. By the forces that set off that motion, the phonons' mean energy is 21 meV, and so the Huang–Rhys factor is 29. That makes the band 0.27 eV wide at half its height in the cold, and 0.43 eV at 300 K. The two states' parabolas cross 0.38 eV up, which is the classical barrier to capture without light. Any error in HSE06's gap passes into these energies. Stiff modes rule the phonons' mean energy, so the Huang–Rhys factor is a lower bound. In our tests in GaN, this method's emission peaks were 0.15 to 0.9 eV too low.", "Cl₂ is taken as no richer than at 1000 K and 1 bar, and all else is at 0 K. With the Fermi level less than 0.06 eV above the valence-band top its energy is below zero, so it would form until it had pushed the Fermi level back.", "The charge 0 is stable by only 0.07 eV, which is within this method's error, so it may not be stable at all. Only the nearest neighbours are listed, so longer bonds may be left out."]}, "run_times": {"this_property": ["Our DFT code, r²SCAN single point, 2 runs (8 atoms): 4 s (98 k-points) and 6 s (363 k-points) on 4 vCPUs (Intel Xeon 6975P-C).", "Our DFT code, r²SCAN single point with band energies, 5 runs (8 atoms): from 4 s (98 k-points, bands at 17 k-points) to 8 s (98 k-points, bands at 15 k-points) on 4 vCPUs, summing to 27 s.", "Our DFT code, HSE06 single point with band energies, 2 runs (8 atoms, 98 k-points): 15 s (bands at 1 k-point) and 34 s (bands at 2 k-points) on 16 vCPUs.", "Our DFT code, r²SCAN DFPT Γ-point phonons, permittivity and Born charges with their ground state (8 atoms, 128 k-points, 128-point k-mesh for the density and further k-points of its own for the field's response): 15 s on 16 vCPUs (AMD EPYC).", "pydefect, finite-size charge corrections, 9 runs: 2 to 3 s each on 4 vCPUs, summing to 19 s.", "Its runs, timed or not, include those on the perfect crystal, and any on an element, but not those behind its hull of competing phases."]}}